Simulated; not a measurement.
{"formula": "RhPd2Be3", "space_group": "P4/mmm", "property": "optical response and colour of a metal", "method": {"name": "r²SCAN", "program": "dft", "known_error": "In our tests on 21 metals, its reflectance near 633 nm missed the measured one by 4 percentage points in the median, but by 19 to 28 in copper, TiN and AuAl₂, and in an earlier test by 38 in VN."}, "notes": ["The spectrum is that of independent particles, without local fields or spin–orbit coupling. The free electrons' damping isn't calculated, but taken as 0.1 eV. The transitions between bands are smeared by 0.1 eV, and their lifetimes, which would smooth peaks and dips, are left out.", "A reflectance is a flat surface's at normal incidence, and the colour is that of its mirror reflection in daylight. They and ε are means over polarisations. The film is free-standing and has that mean ε, and the sunlight is AM1.5G. The sphere is far smaller than the wavelength, and a value for a range is a mean over photon energy.", "The lowest plasmon is taken as the first energy at which ε₁ rises through zero with an ε₂ under 2, or under 5 if that zero is sharp. The strongest peak of energy loss can lie far higher. Over 8 eV ε₁ often grazes zero, so the plasmon can be many eV wide, and another zero could have counted. Its energy hasn't been tested against measurement."], "values": {"unscreened_plasma_energy_of_free_electrons_eV": 5.94, "least_unscreened_plasma_energy_over_polarisations_eV": 5.82, "polarisation_of_plasmon_and_onset": "none, as they are those of the mean ε", "lowest_plasmon_eV": 16.14, "interband_onset_eV": null, "reflectance_percent": {"450 nm": 53, "550 nm": 55, "633 nm": 56, "650 nm": 56}, "permittivity_at_633_nm": {"ε1": -2.0, "ε2": 20}, "interband_ε2": {"0.5 eV": 17, "0.75 eV": 14, "1 eV": 17, "1.25 eV": 21, "1.5 eV": 26, "2 eV": 19, "3 eV": 12, "5 eV": 6.0}, "plasmonic_quality_−ε1/ε2_at_633_nm": 0.1, "colour_CIELAB": {"L*": 79, "a*": 0, "b*": 2, "C*": 2}, "sunlight_absorbed_by_an_opaque_piece_percent": 40, "daylight_through_a_10_nm_film_percent": 24, "width_of_hyperbolic_range_eV": 0.0, "absorption_of_a_small_sphere_in_water_um2_per_um3": {"400 to 700 nm": 17, "700 to 1350 nm": 6.1}, "mean_interband_ε2_from_800_to_2500_nm": 19}, "structure": {"cell": {"a": 2.798, "c": 8.369}, "sites": [["Rh", "1a", 0, 0, 0], ["Pd", "2g", 0, 0, 0.3332], ["Be", "1d", 0.5, 0.5, 0.5], ["Be", "2h", 0.5, 0.5, 0.1502]], "relaxed_in": "r²SCAN", "starting_structure": "a calculated one from the Alexandria database"}, "ground_state": {"method": "r²SCAN", "program": "dft", "energy_above_hull_meV_per_atom": 0, "magnetic_order": "none"}, "notes_on_the_results": {"notes": ["The free electrons' plasma energy is 5.94 eV (6.0 across c and 5.8 along c). The mean ε₁ first rises through zero at 1.27 eV, but with an ε₂ of 23 that is too damped to count as a plasmon. The lowest zero that is sharp, or has little loss, is the plasmon at 16.14 eV.", "Up to 8 eV, the mean ε₂ of the transitions between bands has a local peak of 26 at 1.5 eV. It is already over 1 at 0.3 eV, the lowest energy that is looked at, so no onset is given. A clear window, in which it stays under 1 just above the plasmon, is looked for only where the plasmon lies under 5 eV.", "The absorption of a small sphere of it in water has no strong, clear peak between 0.5 and 5 eV, but rises to 74 μm² per μm³ by 5 eV. The sphere's plasmon needs ε₁ near −3.5 and a small ε₂.", "From 3.45 eV to 3.65 eV, ε₁ is negative for one polarisation and positive for another, and that is the widest of several such stretches. But to count as hyperbolic it has to be larger in size than ε₂ in both, and no such range is 0.05 eV wide. Within that stretch it comes nearest at 3.56 eV, where ε is −2.5 + 9.0i across c and 0.40 + 10i along c."]}, "run_times": {"this_property": ["r²SCAN single point with independent-particle optics (6 atoms, 968 k-points, 484-point k-mesh for the optics, 69 bands, k·p interpolation between the k-points): 58 s on 4 vCPUs (Intel Xeon 6975P-C)."]}}